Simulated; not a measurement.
{"formula": "NaBH4", "space_group": "P4_2/nmc", "property": "point defect", "of": {"defect": "Si on B's site"}, "method": {"name": "r²SCAN supercell at one k-point, searched from several starting structures in PBEsol, corrected for its size, and set against HSE06's band edges", "program": "VASP 6.6.1, with our DFT code for the band edges and the permittivity, and pydefect 0.10.1 for the correction"}, "notes": ["Charges from +1 to −1 were calculated, in a supercell of 96 atoms whose images lie 10.4 Å apart. There, at one mean-value k-point, away from Γ, VASP relaxed twelve defect structures with PBEsol, and then, with r²SCAN, the best at each charge that the defect held. A relaxation stops, often at its first step in the second functional, once it is predicted to gain under 4 meV more in the first or 8 meV in the second, and that gain is counted. One that runs out of steps may have up to 50 meV left. The size correction (after Kumagai and Oba) uses a static permittivity of 4.9 to 7.6 by axis.", "The remaining notes are on the crystal's structure and ground state.", "The gap in r²SCAN is typically 20 to 30% too narrow, by our tests."], "caution": "Some of these results are doubtful; see the notes after them.", "values": {"host_band_gap_eV": 7.62, "stable_charges": [1, -1], "further_charges_may_be_stable": true, "transition_levels": [{"charges": "+1/-1", "above_valence_band_eV": 5.16, "below_conduction_band_eV": 2.46}], "formation_energy_with_fermi_level_at_valence_band_top_eV": {"+1": -2.13, "0": 3.03, "-1": 8.18}, "formation_energy_with_fermi_level_in_mid_gap_eV": 1.68, "growth_for_these_energies": {"chemical_potentials_from_elements_at_0_K_eV": {"Si": -0.04, "B": -0.29}, "in_equilibrium_with": ["solid NaH from the Materials Project", "solid NaSi from the Materials Project", "solid Na₂B₁₂H₁₂ from the Materials Project"]}, "capture_of_a_carrier": {"charge_before": -1, "captures": "hole", "zero_phonon_line_eV": 5.15, "relaxation_energy_eV": 1.44, "mean_phonon_energy_meV": 93, "huang_rhys_factor": 15.5, "classical_barrier_to_nonradiative_capture_eV": 2.4, "emission_peak_if_radiative_eV": 3.71, "emission_width_at_300_K_eV": 0.88}}, "structure": {"origin_choice": 2, "cell": {"a": 4.294, "c": 5.802}, "sites": [["Na", "2a", 0.75, 0.25, 0.75], ["B", "2b", 0.75, 0.25, 0.25], ["H", "8g", 0.25, 0.5175, 0.6295]], "relaxed_in": "r²SCAN", "starting_structure": "a calculated one from the Materials Project"}, "ground_state": {"method": "r²SCAN", "program": "our DFT code", "energy_above_hull_meV_per_atom": 0, "magnetic_order": "none"}, "notes_on_the_results": {"notes": ["Aligned by the mean electrostatic potential, HSE06's valence-band top lies 0.55 eV below r²SCAN's, and its conduction-band bottom 0.25 eV above r²SCAN's, whose gap is 6.82 eV with the supercell's settings. Unless it is said below, a deep level stays put while those edges move, so its depth changes by that edge's shift.", "The level (+1/−1) takes more than one electron at once, but there the charge 0 lies 0.01 eV higher, so near that a negative U isn't shown.", "At a charge of +1, it has 4 H at 1.47 Å, where B had 4 H at 1.22 Å. At a charge of −1, it has 4 H at 1.52 to 1.68 Å, where B had 4 H at 1.22 Å, and 2 H atoms have moved 1.2 Å off their sites.", "By these energies the crystal can't form from H₂ at 1000 K and 1 bar (−0.71 eV for H), so the growth that needs the least of that gas is taken, whether or not it is the best.", "At a charge of −1 the defect can capture a hole from the valence-band top, which frees 5.15 eV. The atoms then move, by 2.3 amu^½ Å in mass-weighted distance, and give 1.44 eV to phonons, so the emission peaks at 3.71 eV. Of that relaxation, 0.51 eV is the correction for the cell's size, mostly for the ions' polarisation beyond it. The motion and its forces are only those within the cell. By the forces that set off that motion, the phonons' mean energy is 93 meV, and so the Huang–Rhys factor is 15. That makes the band 0.86 eV wide at half its height in the cold, and 0.88 eV at 300 K. The two states' parabolas cross 2.4 eV up, which is the classical barrier to capture without light. Any error in HSE06's gap passes into these energies. This capture is at the level (0/−1), 5.15 eV above the valence-band top and 2.47 eV below the conduction-band bottom. That isn't among the levels above, since the state at a charge of 0 misses being stable by 0.01 eV where it comes nearest. In that state, with one unpaired electron and 78% of the atoms' spin on one Si and two H, it has 4 H at 1.49 to 1.57 Å, where B had 4 H at 1.22 Å, and 2 H atoms have moved 0.7 Å off their sites. Stiff modes rule the phonons' mean energy, so the Huang–Rhys factor is a lower bound. The hole is taken from its band's edge, though by this method it first traps itself in this crystal, by 1.46 eV, which would lower the zero-phonon line by as much. In our tests in GaN, this method's emission peaks were 0.15 to 0.9 eV too low.", "At a charge of −1 at least one starting structure didn't settle, or rearranged the whole cell, and is left out.", "With the Fermi level less than 2.13 eV above the valence-band top its energy is below zero, so it would form until it had pushed the Fermi level back. The supercell's shape and volume were held, and the strain around this Si reaches its images, so the formation energies may be too high or too low.", "Only the nearest neighbours are listed, so longer bonds may be left out. HSE06 often makes so wide a gap too narrow, by a few tenths of an eV or, in the widest, by over 2 eV, so levels may lie further from one edge or both than is given, and one just inside the true gap may be missed. The edges' error also passes into the formation energies of charged states, and of those with a shallow or localised carrier."], "on_the_method": {"known_error": "Twenty donors' levels were 0.15 eV from measured ones on average, but the seven deeper than 0.1 eV were 0.4 off and the worst 1.4; formation energies were 0.5 eV off for Schottky and Frenkel pairs, nearly all in halides, and a like calculation of neutral oxygen vacancies was 0.8 eV off."}}, "run_times": {"this_property": ["Our DFT code, r²SCAN single point, 2 runs (12 atoms): 5 s (96 k-points) and 5 s (360 k-points) on 4 vCPUs (Intel Xeon).", "Our DFT code, HSE06 single point with band energies (12 atoms, 54 k-points, bands at 4 k-points): 10 s on 16 vCPUs (AMD EPYC).", "Our DFT code, r²SCAN single point with band energies (12 atoms, 245 k-points, bands at 4 k-points): 4 s on 4 vCPUs (AMD EPYC).", "Our DFT code, r²SCAN DFPT Γ-point phonons, permittivity and Born charges with their ground state (12 atoms, 96 k-points, further k-points of its own for the field's response): 17 s on 4 vCPUs (Intel Xeon Platinum 8488C).", "pydefect, finite-size charge corrections, 11 runs: 2 to 3 s each on 4 vCPUs, summing to 29 s.", "Its runs, timed or not, include those on the perfect crystal, and any on an element, but not those behind its hull of competing phases."]}}